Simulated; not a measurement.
{"formula": "CsHgF3", "space_group": "Pm-3m", "property": "orbital make-up of the electronic states", "method": {"name": "r²SCAN, with Löwdin's projections of the states", "program": "our DFT code", "known_error": "In our tests on 61 crystals, our DFT code and VASP agreed within 0.05 eV on a centre and 1 point on a share nine times in ten, but another choice of orbitals often changes a share by 10 to 60% of itself, and typically moves a centre by 0.1 eV, or by 0.3 for an early metal's d and 0.7 for a metal's p."}, "notes": ["Our DFT code projects the states on free atoms' orbitals, made orthogonal by Löwdin's method, and our own script averages over energy, so counts and shares are approximate.", "A shell's centre is the mean energy of the middle 80% of its filled states, over all its element's atoms, and its marks are the means around their 10% and 90% points. Its count includes its share of the bonds, so a formally empty shell has one too.", "What a shell has below the lowest energy that is counted, as in the 2s bands of N, O and F, is left out, so its count can be short.", "Energies are from the valence-band top, and states are counted down to −12 eV, or −17 for Cs 5p and Hg 5d. A shell may have gaps between its marks, so its centre is a mean and needn't be a level. Weight in a distant band can pull a mark far out, and the centre too.", "The shares of the highest filled and the lowest empty state are means over any states that are degenerate with them. Those within 0.3 eV can differ, since a flatter band nearby can outweigh that state.", "The empty d shell of Cs isn't projected on, so the other atoms' shares take in part of that weight.", "These states are calculated without spin–orbit coupling, which would split Cs 5p and Hg 5d.", "The remaining notes are on the crystal's structure and ground state.", "The gap of a halide in r²SCAN is typically 25 to 35% too narrow, by our tests.", "With spin–orbit coupling a gap in r²SCAN is usually too narrow, so it needn't be nearer the real one than the gap without."], "caution": "Some of these results are doubtful; see the notes after them.", "values": {"filled_shells": {"Cs 5p": {"electrons_per_atom": 6.0, "centre_eV": -6.2, "lower_mark_eV": -6.5, "upper_mark_eV": -5.0}, "Hg 5d": {"electrons_per_atom": 9.9, "centre_eV": -4.44, "lower_mark_eV": -6.0, "upper_mark_eV": -1.7}, "F 2p": {"electrons_per_atom": 5.8, "centre_eV": -2.71, "lower_mark_eV": -5.4, "upper_mark_eV": -1.6}}, "shares_within_0.3_eV_of_the_valence_band_top_percent": {"F 2p": 63, "Hg 5d": 36, "the rest": 1}, "shares_within_0.3_eV_of_the_conduction_band_bottom_percent": {"F 2p": 4, "the rest": 96}, "shares_of_the_highest_filled_state_percent": {"F 2p": 63, "Hg 5d": 36}, "shares_of_the_lowest_empty_state_percent": {"the rest": 100}}, "structure": {"cell": {"a": 4.586}, "sites": [["Cs", "1a", 0, 0, 0], ["Hg", "1b", 0.5, 0.5, 0.5], ["F", "3c", 0, 0.5, 0.5]], "relaxed_in": "r²SCAN", "starting_structure": "a measured one from the Crystallography Open Database"}, "ground_state": {"method": "r²SCAN", "program": "our DFT code", "energy_above_hull_meV_per_atom": 0, "magnetic_order": "none"}, "notes_on_the_results": {"notes": ["The highest energy at which Cs 5p holds most of the states is −6.01 eV, with no empty range between that and the next filled states.", "The rest of the states lies in shells that aren't named, such as most elements' outer s, or in no orbital, as between the atoms. At the conduction-band bottom it is so large that the named shells are a poor description. Most metals' empty p shells aren't projected on, so their neighbours' counts and shares take in part of that weight."]}, "run_times": {"this_property": ["Our DFT code, r²SCAN single point with density of states (5 atoms, 6×6×6 k-mesh, 12×12×12 k-mesh for the density of states): 8 s on 4 vCPUs (AMD EPYC)."]}}